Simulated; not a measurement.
{"formula": "CuHPO4", "space_group": "R-3", "property": "relaxed structure and formation energy", "method": {"name": "r²SCAN", "program": "dft", "known_error": "On oxides and halides in our tests, it missed measured formation enthalpies by 0.07 eV per atom and volumes by 1% on average. Its competing phases and elements may have used any of our builds. Put on one zero, their energies agreed within 0.13 meV per atom in nine of ten, but about one magnetic run in fifty ended in another state."}, "notes": ["The hull is built from a list of measured and predicted phases of these elements, in the same method. Most of those were relaxed by a learned potential and then loosely by DFT, which in a few left the potential's cell as it was.", "In our tests the cohesive energies of 22 transition metals missed by 0.4 eV per atom on average, and a compound carries its elements' errors in proportion.", "A label such as O1 counts that element's sites, in the structure's order.", "The formation energy is relative to fcc Cu, H₂ molecules, black P (measured enthalpies usually start from red P or else from white P, which lies higher) and O₂ molecules.", "Our list of phases has no other structure of this formula, so none was compared.", "Its gap is called direct or indirect in the zone of the magnetic cell, which is twice as large as the crystal's primitive cell and folds its bands.", "r²SCAN can choose the wrong magnetic order, or give one to a crystal that really has none."], "caution": "Some of these results are doubtful; see the notes after them.", "structure": {"cell": {"a": 16.051, "c": 6.656}, "sites": [["Cu", "18f", 0.0111, 0.2625, 0.1769], ["H", "18f", 0.0239, 0.8574, 0.2943], ["P", "18f", 0.0655, 0.4997, 0.2494], ["O", "18f", 0.0091, 0.6057, 0.7205], ["O", "18f", 0.025, 0.5658, 0.3095], ["O", "18f", 0.0464, 0.1788, 0.7263], ["O", "18f", 0.085, 0.234, 0.3632]], "relaxed_in": "r²SCAN", "before_relaxation": {"source": "a measured one from the Crystallography Open Database", "space_group": "R-3", "cell": {"a": 16.02, "c": 6.693}, "sites": [["Cu", "18f", 0.0109, 0.2633, 0.1792], ["H", "18f", 0.0143, 0.8517, 0.2967], ["P", "18f", 0.0658, 0.4998, 0.2495], ["O", "18f", 0.0071, 0.6058, 0.7176], ["O", "18f", 0.0242, 0.5647, 0.3084], ["O", "18f", 0.0473, 0.1782, 0.7253], ["O", "18f", 0.0842, 0.2338, 0.3652]]}}, "values": {"formation_energy_eV_per_atom": -1.654, "energy_above_hull_meV_per_atom": 0, "cohesive_energy_eV_per_atom": 4.65, "band_gap_eV": 1.64, "gap_is_direct": false, "least_direct_gap_eV": 1.68, "density_g_per_cm3": 3.21, "volume_Å3_per_atom": 11.79, "magnetic_order": "antiferromagnetic", "kind_of_order_is_decided_in_this_method": true, "net_moment_μB_per_formula_unit": 0.0, "dimensions_of_bonding": 3, "is_polar": false, "nearest_neighbours_Å": {"H–O": 0.99, "P–O": 1.52, "Cu–O": 1.92}, "neighbours": {"Cu": "5 O (4 at 1.92 to 1.99 and 1 at 2.39 Å)", "H": "1 O at 0.99 Å, facing 1 O at 1.80 Å (O–H···O 172°)", "P": "4 O at 1.52 to 1.57 Å", "O1": "1 P at 1.52 Å and 2 Cu at 1.93 and 2.39 Å", "O2": "1 P at 1.55 Å and 2 Cu at 1.97 and 1.99 Å", "O3": "1 H at 0.99 Å and 1 P at 1.57 Å", "O4": "1 P at 1.54 Å and 1 Cu at 1.92 Å (P–O–Cu 123°)"}, "shortest_distances_of_other_pairs_Å": {"Cu–Cu": 3.08}, "lowest_mixture_of_other_formulas": [{"formula": "Cu2P2O7", "space_group": "C2/c", "share_of_atoms": 0.393, "formation_energy_eV_per_atom": -1.811, "structure_is_from": "the Materials Project"}, {"formula": "Cu3(PO4)2·H2O", "space_group": "C2/c", "share_of_atoms": 0.381, "formation_energy_eV_per_atom": -1.552, "structure_is_from": "the Materials Project"}, {"formula": "(H3PO4)2·H2O", "space_group": "P2_1/c", "share_of_atoms": 0.226, "formation_energy_eV_per_atom": -1.527, "structure_is_from": "the Materials Project"}], "energy_above_that_mixture_meV_per_atom": -6}, "measured": ["Measured at 183 K: a = 16.020 Å and c = 6.693 Å (Günther et al., Acta Crystallographica E, 2009; COD 2224196). The relaxed volume is 0.2% smaller. In the measured cell, the relaxed fractional coordinates put every atom but H within 0.04 Å of its measured place, and every H within 0.14 Å. A measured place of H is often rough, above all where it was found with X-rays, which hardly see H and put it too near the atom that it is bonded to.", "Measured: volume 11.81 Å³/atom (183 K, diffraction)."], "notes_on_the_results": {"notes": ["DFT reaches this structure both by itself and after a learned potential has taken the relaxation's first steps. No distortion of lower symmetry was looked for, except any that an order of spins or orbitals brings, so the crystal may be unstable against one.", "Through its 5 O, Cu shares edges with 2 Cu, and corners with 5 P. Through its 4 O, P shares corners with 5 Cu.", "The relaxed crystal is itself among the listed phases, one from the Materials Project, and the Materials Project or the COD lists a sample in its space group.", "Without a U, the gap in r²SCAN of a compound with moments on an open d shell can be several times too narrow."]}, "run_times": {"relaxation_and_ground_state": ["The learned potential PET-MAD, first guess at the structure, which DFT may not use (42 atoms): 24 s on 4 vCPUs (AMD EPYC).", "r²SCAN single point, 22 runs (spin-polarised): from 8 s (42 atoms, 28 k-points) to 90 s (42 atoms, 108 k-points) on 16 vCPUs (AMD EPYC), summing to 8.9 min.", "r²SCAN single point (42 atoms, 28 k-points, light settings): 16 s on 4 vCPUs (AMD EPYC).", "r²SCAN relaxation, 3 runs (spin-polarised): from 21 s (42 atoms, 3×3×3 k-mesh, 8 steps) to 34 s (84 atoms, 3×3×3 k-mesh, 7 steps) on 16 vCPUs (AMD EPYC), summing to 81 s.", "r²SCAN single point with band energies, 2 runs (84 atoms, 54 k-points, spin-polarised): 63 s (bands at 15 k-points) and 83 s (bands at 32 k-points) on 16 vCPUs (AMD EPYC).", "Together these used 3.4 vCPU-hours."]}}